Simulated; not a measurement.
{"formula": "Ni(N2H4)3(NO3)2", "space_group": "P-3c1", "property": "Bader charges", "method": {"name": "r²SCAN+rVV10, with Bader's analysis of the density", "program": "our DFT code", "known_error": "In our tests on over 100 crystals, our DFT code's and VASP's mean charges of an element differed by 0.01 e in the median, and by about 0.3 e at most, in perchlorates, where our DFT code's match a calculation with all the electrons."}, "notes": ["Sites are numbered by element in the order of the structure's list, and are given only where an element's atoms differ by 0.05 e or more.", "A Bader charge is not an oxidation state: in a salt it's usually smaller, and in an alloy it also counts how the atoms share the space.", "Our own script averages the atoms' charges, and gives any maximum of the density on a bond between two like atoms of a non-metal or metalloid to those atoms.", "The remaining notes are on the crystal's structure and ground state.", "Without a U, the gap in r²SCAN+rVV10 of a compound with moments on an open d shell can be several times too narrow.", "r²SCAN+rVV10 can choose the wrong magnetic order, or give one to a crystal that really has none."], "values": {"mean_charges_e": {"Ni": 1.18, "O": -0.58, "N": -0.36, "H": 0.43}, "charges_of_unlike_sites_e": {"N1": 0.87, "N2": -0.78}, "mean_basin_volumes_Å3": {"Ni": 9.3, "O": 14.4, "N": 9.6, "H": 2.9}}, "structure": {"cell": {"a": 8.02, "c": 7.428}, "sites": [["Ni", "2b", 0, 0, 0], ["O", "12g", 0.1581, 0.5411, 0.1243], ["N", "4d", "1/3", "2/3", 0.1239], ["N", "12g", 0.0461, 0.2367, 0.8378], ["H", "12g", 0.006, 0.3254, 0.8999], ["H", "12g", 0.1346, 0.3238, 0.3111]], "relaxed_in": "r²SCAN+rVV10", "starting_structure": "a measured one from the Crystallography Open Database"}, "ground_state": {"method": "r²SCAN+rVV10", "program": "our DFT code", "energy_above_hull_meV_per_atom": 377, "magnetic_order": "antiferromagnetic"}, "run_times": {"this_property": ["Our DFT code, r²SCAN+rVV10 single point with Bader charges (54 atoms, 5×5×5 k-mesh, spin-polarised): 48 s on 16 vCPUs (AMD EPYC)."]}}